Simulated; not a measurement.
{"formula": "C", "space_group": "Fd-3m", "property": "point defect", "of": {"defect": "interstitial F"}, "method": {"name": "HSE06 supercell at one k-point, with the atoms relaxed from where r²SCAN left them after a search in PBEsol, and corrected for its size, with r²SCAN's changes of energy in a larger supercell of 280 atoms", "program": "VASP 6.6.1, with our DFT code for the band gap and the permittivities, and pydefect 0.10.1 for the correction", "known_error": "This sort of defect wasn't checked systematically, but donors' levels deeper than 0.1 eV were 0.3 eV from measured ones on average, and anion vacancies' 0.5 eV; those tests had no larger supercell and no relaxation in the hybrid. This method failed a later check on impurities of many sorts, though it would have passed without the cases in Ge. It missed 11 of 52 measured levels, and we allowed at most a fifth. With each missed one put at a band edge, it was off by 17% of the gap on average, and a guess of mid-gap by 24%. That leaves out 54 more, which it hadn't settled or hadn't been run for. Of the 33 in hosts other than Ge it missed 2, and was off by 9%, against that guess's 24%."}, "notes": ["Charges from +1 to −1 were calculated, in a supercell of 128 atoms whose images lie 10.1 Å apart. There, at one mean-value k-point, away from Γ, VASP relaxed seven defect structures with PBEsol, and then, with r²SCAN, the best at each charge that the defect held. A relaxation stops, often at its first step in the second functional, once it is predicted to gain under 4 meV more in the first or 8 meV in the second, and that gain is counted. One that runs out of steps may have up to 50 meV left. The size correction (after Kumagai and Oba) uses a static permittivity of 5.8.", "The remaining notes are on the crystal's structure and ground state.", "A real form can lie above another if it is made at high pressure or temperature. DFT can also misrank two forms, as r²SCAN puts rutile above anatase, and hcp Co above bcc.", "The gap in r²SCAN is typically 20 to 30% too narrow, by our tests."], "caution": "Some of these results are doubtful; see the notes after them.", "structure": {"origin_choice": 2, "cell": {"a": 3.56}, "sites": [["C", "8a", 0.125, 0.125, 0.125]], "relaxed_in": "r²SCAN", "starting_structure": "a measured one from the Crystallography Open Database"}, "values": {"host_band_gap_eV": 5.3, "stable_charges": [1, 0], "transition_levels": [{"charges": "+1/0", "above_valence_band_eV": 3.6, "below_conduction_band_eV": 1.71}]}, "ground_state": {"method": "r²SCAN", "program": "our DFT code", "energy_above_hull_meV_per_atom": 113, "magnetic_order": "none"}, "notes_on_the_results": {"notes": ["VASP then relaxed the perfect cell and three of the defect's structures in HSE06, on the same lattice. The perfect cell's atoms hardly moved. The valence-band top is the perfect cell's highest level, moved by r²SCAN's step from its k-point to the true top, and the gap of 5.3 eV is HSE06's by our DFT code.", "With r²SCAN, VASP also relaxed the states that are stable or nearly so in a larger supercell, of 280 atoms whose images lie 12.8 Å apart, and corrected them likewise. That changed their energies by −0.10 eV at +1 and −0.52 eV at 0. HSE06 wasn't run in that cell, and its energies at those charges are given the same changes. A still larger cell might move a level by up to as much again, either way.", "As the Fermi level rises through the gap, the defect's charge goes from +1 to 0. (+1/0) lies 3.60 eV above the valence-band top and 1.71 eV below the conduction-band bottom. No negative state was found to be stable in the gap.", "Counting from the valence-band top, the study from r²SCAN's energies, in the same gap, has (+1/0) at 3.40 eV.", "At a charge of 0, with one unpaired electron and 67% of the atoms' spin on two C, it has 2 C at 1.40 Å. At a charge of +1, it has 2 C at 1.33 Å.", "The defect's own relaxation in HSE06 gained 0.01 eV at +1, 0.01 eV at 0 and 0.00 eV at −1.", "Each charge's spin was chosen at a k-point that splits degenerate levels, and in PBEsol unless another came close there, so a higher one may be the true one. Only its likeliest places were calculated, so a lower one may have been missed. At a charge of 0 the larger supercell changed the energy by far more than is usual, so the two cells may have relaxed to different structures, and the energies and levels there are less sure. Only the nearest neighbours are listed, so longer bonds may be left out.", "HSE06 often makes so wide a gap too narrow, by a few tenths of an eV or, in the widest, by over 2 eV, so levels may lie further from one edge or both than is given, and one just inside the true gap may be missed.", "The functionals r²SCAN, HSE06 and DD-RSH-CAM agree that this defect can turn positive (a donor level), and that it is stable at a charge of +1 and 0. A level counts here however deep it is, and needn't dope the crystal. The one level that can be compared is (+1/0): r²SCAN, HSE06 and DD-RSH-CAM put it 64%, 68% and 68% of the way up their gaps, and differ by 4% of the gap. These results aren't independent: each hybrid starts from r²SCAN's structures and spins and tries no other charge, and r²SCAN takes HSE06's band edges.", "Across a series of dopants between the atoms in this crystal, r²SCAN, HSE06 and DD-RSH-CAM mostly agree on the trend of the levels that all three give as values. Among 16 dopants, 144 pairs of those levels have the same charges and lie at least 5% of the gap apart in some functional, and all three put 138 of these pairs in the same order. That leaves out any level that one of them doesn't settle, on which they may agree less. On whether a dopant can turn positive, negative, both or neither anywhere in the gap, they agree for 16 of the 16 whose stable charges all three give.", "The remaining notes are on the crystal's structure and ground state.", "Another structure of this formula, a measured one (COD 1200018) in space group R-3m, whose strongest bonds, judged by their lengths, form layers, lies 113 meV per atom below the crystal."]}, "run_times": {"this_property": ["Our DFT code, r²SCAN single point (2 atoms, 9×9×9 k-mesh): 3 s on 4 vCPUs (AMD EPYC).", "Our DFT code, HSE06 single point with band energies (2 atoms, 432 k-points, bands at 2 k-points): 3 s on 16 vCPUs (Intel Xeon).", "Our DFT code, r²SCAN single point with band energies (2 atoms, 12×12×12 k-mesh, bands at 4 k-points): 2 s on 4 vCPUs (AMD EPYC).", "Our DFT code, r²SCAN DFPT Γ-point phonons, permittivity and Born charges with their ground state (2 atoms, 9×9×9 k-mesh, further k-points of its own for the field's response): 4 s on 4 vCPUs (AMD EPYC).", "pydefect, finite-size charge corrections, 10 runs: 2 to 4 s each on 4 vCPUs (AMD EPYC), summing to 25 s.", "Its runs, timed or not, include those on the perfect crystal, and the semilocal search for the defect's structures."]}}